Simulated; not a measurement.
{"formula": "RbNaSn2As2", "space_group": "P3m1", "property": "band gap", "method": {"name": "HSE06, without phonons or spin–orbit coupling, but for the values that name the coupling", "program": "dft", "known_error": "In our tests on 27 semiconductors to which it gave under 1 eV, HSE06 missed the measured gap by 0.2 eV on average."}, "notes": ["The change that spin–orbit coupling makes to the gap is from HSE06 made self-consistent with it.", "In our tests on 16 gaps under 4 eV, HSE06 with the coupling was 0.2 eV narrower than measured on average, and it can be 1 eV narrower in an ionic crystal."], "values": {"band_gap_eV": 0.81, "gap_type": "direct", "valence_top_at": "Γ", "conduction_bottom_at": "Γ", "least_direct_gap_eV": 0.81, "band_gap_with_spin_orbit_eV": 0.76, "gap_type_with_spin_orbit": "indirect, but nearly direct", "least_direct_gap_with_spin_orbit_eV": 0.78}, "structure": {"cell": {"a": 4.086, "c": 12.379}, "sites": [["Rb", "1a", 0, 0, 0], ["Na", "1b", "1/3", "2/3", 0.4986], ["Sn", "1c", "2/3", "1/3", 0.3038], ["Sn", "1c", "2/3", "1/3", 0.7609], ["As", "1a", 0, 0, 0.6524], ["As", "1b", "1/3", "2/3", 0.1963]], "relaxed_in": "r²SCAN+rVV10", "starting_structure": "a calculated one from the Open Quantum Materials Database"}, "ground_state": {"method": "r²SCAN+rVV10", "program": "dft", "energy_above_hull_meV_per_atom": 3, "band_gap_eV": 0.66, "band_gap_with_spin_orbit_eV": 0.61, "magnetic_order": "none"}, "run_times": {"this_property": ["HSE06 single point with band energies, 2 runs (6 atoms): 16 s (36 k-points, bands at 1 k-point) and 98 s (144 k-points, bands at 3 k-points) on 16 vCPUs (Intel Xeon).", "HSE06+SOC single point with band energies (6 atoms, 36 k-points, bands at 1 k-point): 1.7 min on 16 vCPUs (Intel Xeon).", "Together these used 57 vCPU-minutes."]}}